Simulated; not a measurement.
{"formula": "CoPt4", "space_group": "I4/m", "property": "magnetic moments under pressure", "method": {"name": "r²SCAN, from cells of slightly less and more volume with the shape and atoms relaxed, at 0 K", "program": "dft", "known_error": "In our tests of r²SCAN on three strongly magnetic metals, the net moment's fall with pressure was within 12% of the measured one in two of them, but three times too small in YFe₂, and in 29 crystals whose d ln m/d ln V was 1 or more, another meta-GGA found no magnetic order in half, and typically differed by a factor of two in the rest."}, "notes": ["The values leave out spin–orbit coupling.", "The remaining notes are on the crystal's structure and ground state.", "r²SCAN puts the magnetic metals Cr, Fe and Co too low in energy beside many of their compounds, so one that has been made can seem unstable, most of all where that element is among its competing phases.", "r²SCAN can give a metal moments that are too large, or that the real one lacks, and can choose the wrong order."], "caution": "The crystal's structure or ground state is in some doubt; see the notes after the results.", "values": {"log_moment_slope_with_log_volume": 0.46, "hydrostatic_bulk_modulus_GPa": 241}, "structure": {"cell": {"a": 6.136, "c": 3.897}, "sites": [["Co", "2a", 0, 0, 0], ["Pt", "8h", 0.2023, 0.3966, 0]], "relaxed_in": "r²SCAN", "starting_structure": "a calculated one from the Alexandria database"}, "ground_state": {"method": "r²SCAN", "program": "dft", "energy_above_hull_meV_per_atom": 38, "magnetic_order": "ferromagnetic"}, "notes_on_the_results": {"notes": ["With 2% less and more volume (steps of 0.02 in ln V), and the shape and atoms relaxed, in the same magnetic order, the pressure changes by +5.08 and −4.56 GPa, which is a bulk modulus of 241 GPa. Each 1% of volume changes a by 0.32% and c by 0.36%.", "The integral of the spin density's size, which is 0.82 μB per atom, changes by −1.08% when squeezed and by +0.77% when stretched, so d ln m/d ln V is 0.46. The net moment changes by −0.044 and +0.033 μB per formula unit.", "The remaining notes are on the crystal's structure and ground state.", "Another structure of this formula, one from Alexandria in space group I4/mmm, lies 5 meV per atom below the crystal."]}, "run_times": {"this_property": ["r²SCAN relaxation in a fixed cell, 5 runs (5 atoms, 1,215 k-points, spin-polarised): from 17 s (2 steps) to 24 s (1 step) on 16 vCPUs (Intel Xeon), summing to 1.7 min."]}}